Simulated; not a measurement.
{"formula": "BeF2", "space_group": "P6_222", "property": "Pockels effect", "method": {"name": "r²SCAN perturbation theory for χ⁽²⁾, the Raman tensors, the Born charges and the vibrations at Γ, in a clamped cell at 0 K and at low optical frequency", "program": "The DFT code, with our own scripts for combining those by Veithen, Gonze and Ghosez's formula", "known_error": "In our tests of χ⁽²⁾, from which the electrons' part follows, on 17 crystals with gaps over 1.5 eV in r²SCAN, a main entry was typically 15% from the one measured with infrared light and at worst 3 times it, in NaNO₂, and small entries were far rougher."}, "notes": ["The remaining notes are on the crystal's structure and ground state.", "A real form can lie above another if it is made at high pressure or temperature. DFT can also misrank two forms, as r²SCAN puts rutile above anatase, and hcp Co above bcc.", "The gap of a halide in r²SCAN is typically 25 to 35% too narrow, by our tests."], "caution": "The crystal's structure or ground state is in some doubt; see the notes after the results.", "structure": {"cell": {"a": 4.862, "c": 5.33}, "sites": [["Be", "3c", 0.5, 0, 0], ["F", "6j", 0.2093, 0.4186, 0.5]], "relaxed_in": "r²SCAN", "starting_structure": "a calculated one from the Materials Project"}, "values": {"largest_r_pm_per_V": null, "largest_n3r_pm_per_V": null, "largest_n3r_over_the_permittivity_along_the_field_pm_per_V": null, "refractive_indices_for_light_polarised": {"across c": 1.308, "along c": 1.311}}, "measured": ["Measured on BeF2 (amorphous): refractive index 1.275 (visible light, printed wavelength doubtful).", "Measured on BeF2 (amorphous): refractive index 1.275 (at 589 nm).", "Measured on BeF2 (amorphous): refractive index 1.3 (at 1-1.5 um wavelength).", "Measured on BeF2 (amorphous, glass): refractive index 1.27 (at 589 nm)."], "ground_state": {"method": "r²SCAN", "program": "dft", "energy_above_hull_meV_per_atom": 10, "magnetic_order": "none"}, "notes_on_the_results": {"notes": ["No r is given. A vibration at Γ is imaginary, at 61i cm⁻¹, so in r²SCAN the crystal would distort, unless zero-point motion or heat holds it. The ions' response is given only at a minimum. That vibration's kinetic energy is 97% F. Moving the atoms along the vibration at 61i cm⁻¹ would lower the space group to P3_221.", "The electrons' response keeps r²SCAN's own gap, which is about 9.0 eV on its k-mesh, though a mesh can miss the band edges. Symmetry forbids the electrons' part of r at low frequency.", "The remaining notes are on the crystal's structure and ground state.", "The crystal lies 10 meV per atom above another structure of this formula, a measured one (COD 4324085) in space group P3_121."]}, "run_times": {"this_property": ["r²SCAN DFPT Raman tensors and χ⁽²⁾ with their ground state (9 atoms, 48 k-points, 4×4×4 k-mesh for the density and further k-points of its own for the field's response): 9 s on 16 vCPUs (Intel Xeon).", "r²SCAN DFPT Γ-point phonons, permittivity and Born charges with their ground state (9 atoms, 5×5×5 k-mesh, further k-points of its own for the field's response): 8 s on 16 vCPUs (AMD EPYC).", "Together these used 4.5 vCPU-minutes."]}}